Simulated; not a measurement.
{"title": "On amorphous HfF₄, SiCl(CH₃)₃ hands one Cl to one Hf atom, and leaves with one of the surface's halogen atoms", "sort": "barrier of a ligand exchange", "process": "A model of a step in thermal atomic layer etching. Materials and reagents are varied systematically, so this pair needn't be a known or workable etch.", "equation": "F* + SiCl(CH₃)₃ → Cl* + SiF(CH₃)₃", "notation": "A star marks what is bound to the surface. Each gas is the one written molecule, though some would condense or form dimers, as those of Al and Ga do strongly.", "surface": "amorphous HfF₄. The reacting atom is one of the top Hf atoms, chosen for its low coordination. It starts with 6 F as neighbours, of which 2 F are terminal. Only paths that hand the ligand to that atom were searched.", "series": [{"series": "On fluorides and fluorinated surfaces, SiCl(CH₃)₃ hands one Cl to a metal atom, and leaves with one of the surface's halogen atoms", "what_changes": "the surface", "here": "amorphous HfF₄"}, {"series": "On surfaces of HfF₄, SiCl(CH₃)₃ hands one Cl to a metal atom, and leaves with one of the surface's halogen atoms", "what_changes": "the face or the site", "here": "amorphous HfF₄"}, {"series": "On amorphous HfF₄, a reagent hands one Cl to one Hf atom, and leaves with one of the surface's halogen atoms", "what_changes": "the reagent", "here": "SiCl(CH₃)₃"}, {"series": "On amorphous HfF₄, a compound of Si hands one Cl to one Hf atom, and leaves with one of the surface's halogen atoms", "what_changes": "the ligands that stay", "here": "SiCl(CH₃)₃"}, {"series": "On amorphous HfF₄, Si(CH₃)₃L hands one L to one Hf atom, and leaves with one of the surface's halogen atoms", "what_changes": "the ligand L", "here": "Cl"}], "method": {"slab": "The slab is the lowest of 16 melts that were quenched within about 25 ps by the learned potential PET-MAD with D3(BJ). Both its sides were relaxed in r²SCAN+rVV10 before its lowest atoms were held. For this record DFT relaxed all but the 41 held atoms of the slab's 105 (Hf₂₁F₈₄), in a periodic cell of 11.80 by 11.80 Å at 90° (1.39 nm²) that is 27.5 Å high.", "dft": "Plane-wave PAW DFT, with a cutoff of 570 eV (around which the plane waves fade out), the Γ point alone, Gaussian smearing of 0.02 eV and a dipole correction. Each gas is one molecule in a box, at the same cutoff. Structures were converged on r²SCAN+rVV10's own forces, to 0.03 eV/Å unless a doubt says otherwise, by our optimiser, in which a learned potential only chooses the next point. Each energy is then a single point with a search for lower electronic states, magnetic ones included. The values in HSE06-D3(BJ), rev-vdW-DF2, RPBE and ωB97M-V are such single points on r²SCAN+rVV10's structures, and not those methods' own minima or saddles. RPBE has no dispersion term, so can put a state that dispersion binds, as it does a large adsorbed molecule, far too high.", "search": "Paths were searched with the potential PET-MAD (PET-MAD-S 1.6, learned from r²SCAN without spin), with D3(BJ) added. From 14 choices of reacting atoms it relaxed 303 poses with the bonds half made, tried to climb from 48 of them to saddles, and drove the bonds from 20 other starts, and found 45 paths, repeats included. The choices were of these sorts: Si goes to a terminal F of the same Hf atom; Si goes to a bridging F of the same Hf atom; Si goes to a bridging F that isn't bonded to that Hf atom; Si goes to a terminal F that isn't bonded to that Hf atom. 5 of the lowest paths were then tried in DFT. The record gives one that runs downhill from the gas if there is one, and otherwise the lowest, preferring those without side reactions. Each saddle has a negative curvature in DFT, and was followed down on both sides. A lower path, or another reaction altogether, may exist. Any barrier between the gas and the path's start wasn't searched for in DFT. Where a path's products lie above its saddle, it was ranked mostly by their energy in the potential. The potential also searched for deeper bound states, from about 30 starts in which the ligand had already passed. In r²SCAN+rVV10, none had a rise to the products over 0.1 eV above the path's largest.", "zero_point_terms": "They are harmonic, from the vibrations of 12 atoms at and around the reacting bonds, with all the others held. None is given for a value whose free molecule isn't wholly among those atoms.", "warnings": "The optimiser's points go through the program's interface for dynamics, which can warn of a trajectory's energy whenever the search jumps to an unrelated structure. A real change of electronic state at a given structure shows against its single point, and is then listed as a doubt."}, "known_errors": ["This sort missed our check against the temperatures at which chlorosilanes begin to exchange Cl for F on fluoride powders, which tests only an order. Over 14 cases, the path's highest point over the free reagent in r²SCAN+rVV10 put 16 of 22 like pairs (73%) in the measured order, where the mark was 75% and chance gives 50%. No other reagent or sort of surface was tested. Si(CH₃)₄, which doesn't react, lay above SiCl₄ on 5 of the 5 fluorides that have both values, where the mark was 5 of 6. No single step's measured barrier was found.", "A search with twice the effort and another seed led DFT to a highest saddle or a product over 0.1 eV lower in 8 of 28 repeated cases (by up to 1.19 eV), and to another sort of outcome in 3. On bare oxides alone, it found a lower one in 4 of 7. A finer k-mesh changed 14 cases' energies by 0.003 eV on average (0.4% of their mean size), and by at most 0.01.", "Molecules and crystals passed our check of the changes between like cases, against measured or tabulated enthalpies, which include the vibrations that these energies lack. r²SCAN+rVV10's mean errors, with their shares of the enthalpies' mean size, were 0.17 eV (5%) for 19 sublimations of halides, 0.10 eV (9%) for 13 gaseous dimers and adducts, 0.31 eV (33%) for 9 gas reactions that each exchange two to four F for Cl (half of it from InF₃ alone) and 0.33 eV (35%) for 4 reactions that form gaseous acetylacetonates. In the first two groups its values mostly lie above the enthalpies. On r²SCAN+rVV10's structures the four shares were 4, 8, 50 and 52% in HSE06-D3(BJ); 11, 10, 39 and 46% in rev-vdW-DF2; 43, 42, 41 and 53% in RPBE; 4, 5, 35 and 24% in ωB97M-V.", "Energies are electronic ones, extrapolated to no smearing, with no zero-point, thermal or entropy terms and no spin–orbit coupling. They hold for this slab and coverage, and the slab's size wasn't varied for this case."], "doubts": ["An amorphous surface has many unlike sites, and this is one site of one small model."], "reacting_bonds": {"site_and_mechanism": "Si goes to a terminal F of the same Hf atom", "bonds_to_form": ["Cl107–Hf101", "Si106–F58"], "bonds_to_break": ["Si106–Cl107"], "bonds_free_to_break_or_stay": ["F58–Hf101"]}, "outcome": "One saddle was found on the path. The step's largest rise is from the path's end to the products apart.", "values": [{"quantity": "barrier", "definition": "The energy of the saddle less that of the path's start.", "eV": {"r²SCAN+rVV10": 0.62, "HSE06-D3(BJ)": 0.65, "rev-vdW-DF2": 0.62, "RPBE": 0.77, "ωB97M-V": 0.59}, "agreement": "The slab's 4 methods with dispersion span 0.06 eV, or 10% of r²SCAN+rVV10's value.", "zero_point_term_to_add_eV": {"r²SCAN+rVV10": -0.02}}, {"quantity": "saddle's energy from the gas", "definition": "The energy of the saddle less that of the reactants apart. It's negative where the saddle lies below the gas's level.", "eV": {"r²SCAN+rVV10": -0.23, "HSE06-D3(BJ)": -0.2, "rev-vdW-DF2": -0.09, "RPBE": 0.84, "ωB97M-V": -0.23}, "agreement": "The slab's 4 methods with dispersion agree on the sign, and span 0.14 eV, or 61% of r²SCAN+rVV10's value. RPBE, without dispersion, has the opposite sign to r²SCAN+rVV10."}, {"quantity": "reverse barrier", "definition": "The energy of the saddle less that of the path's end.", "eV": {"r²SCAN+rVV10": 0.97, "HSE06-D3(BJ)": 0.94, "rev-vdW-DF2": 0.81, "RPBE": 0.71, "ωB97M-V": 1.0}, "agreement": "The slab's 4 methods with dispersion span 0.19 eV, or 20% of r²SCAN+rVV10's value.", "zero_point_term_to_add_eV": {"r²SCAN+rVV10": -0.03}}, {"quantity": "largest rise", "definition": "Each method's own largest rise from one state to a later one, between the reactants and the products, among the states that it calculated. In r²SCAN+rVV10 it's from the path's end to the products apart.", "eV": {"r²SCAN+rVV10": 0.99, "HSE06-D3(BJ)": 0.94, "rev-vdW-DF2": 0.76, "RPBE": 0.84, "ωB97M-V": 1.02}, "agreement": "The slab's 4 methods with dispersion span 0.26 eV, or 26% of r²SCAN+rVV10's value."}, {"quantity": "adsorption energy", "definition": "The energy of the path's start less that of the reactants apart. It's negative where the gas binds, before it reacts. Only places near the reacting sites were searched.", "eV": {"r²SCAN+rVV10": -0.85, "HSE06-D3(BJ)": -0.84, "rev-vdW-DF2": -0.7, "RPBE": 0.07, "ωB97M-V": -0.82}, "agreement": "The slab's 4 methods with dispersion agree on the sign, and span 0.15 eV, or 18% of r²SCAN+rVV10's value. RPBE, without dispersion, has the opposite sign to r²SCAN+rVV10."}, {"quantity": "reaction energy", "definition": "The energy of the products apart less that of the reactants apart. It's negative where the step releases energy. The surface after was relaxed from this path's end, and may not be in its lowest form.", "eV": {"r²SCAN+rVV10": -0.21, "HSE06-D3(BJ)": -0.2, "rev-vdW-DF2": -0.14, "RPBE": -0.01, "ωB97M-V": -0.21}, "agreement": "The slab's 4 methods with dispersion agree on the sign, and span 0.07 eV, or 33% of r²SCAN+rVV10's value."}, {"quantity": "reaction energy before anything leaves", "definition": "The energy of the path's end less that of the reactants apart.", "eV": {"r²SCAN+rVV10": -1.2, "HSE06-D3(BJ)": -1.14, "rev-vdW-DF2": -0.9, "RPBE": 0.13, "ωB97M-V": -1.23}, "agreement": "The slab's 4 methods with dispersion agree on the sign, and span 0.33 eV, or 27% of r²SCAN+rVV10's value. RPBE, without dispersion, has the opposite sign to r²SCAN+rVV10."}, {"quantity": "desorption energy of what leaves", "definition": "The energy of the products apart less that of the path's end. It includes the surface's relaxation afterwards, and no barrier to it was searched for.", "eV": {"r²SCAN+rVV10": 0.99, "HSE06-D3(BJ)": 0.94, "rev-vdW-DF2": 0.76, "RPBE": -0.14, "ωB97M-V": 1.02}, "agreement": "The slab's 4 methods with dispersion agree on the sign, and span 0.26 eV, or 26% of r²SCAN+rVV10's value. RPBE, without dispersion, has the opposite sign to r²SCAN+rVV10."}], "states": {"about": "All of these are r²SCAN+rVV10's, unless a key names another method. An atom's number is its place in the cell, and a bonded neighbour is any atom within about 1.3 times the sum of the covalent radii, which at a saddle can be a mere contact. Energies count from the surface before the step, with any arriving gas far away. An imaginary wavenumber is from DFT's curvature along a direction that the optimiser's model gave, so its size is a lower limit. A slab's gap and edges are those of the whole thin slab at its k-points, surface states and underside included, so they aren't the material's own. Where a molecule has no bound empty level, its LUMO is a state of its box. The dipole is the whole cell's, and is positive where its positive end is on top.", "in_order": [{"state": "the surface before the step", "is": "a minimum", "lengths_Å": {"F58–Hf101": 1.88}, "bonded_neighbours_Å": {"F58": "Hf101 1.88", "Hf101": "F58 1.88, F29 1.88, F81 2.06, F43 2.08, F40 2.08, F64 2.14"}, "bader_charges_e": {"F58": -0.68, "Hf101": 2.89}, "gap_eV": {"r²SCAN+rVV10": 6.51, "HSE06-D3(BJ)": 8.09}, "band_edges_from_the_vacuum_eV": {"r²SCAN+rVV10": {"highest_filled": -10.42, "lowest_empty": -3.9}, "HSE06-D3(BJ)": {"highest_filled": -11.54, "lowest_empty": -3.45}}, "dipole_e_Å": 0.31}, {"state": "the arriving gas", "is": "a molecule of SiC₃H₉Cl", "lengths_Å": {"Si106–Cl107": 2.08}, "bonded_neighbours_Å": {"Si106": "C112 1.86, C108 1.86, C116 1.86, Cl107 2.08", "Cl107": "Si106 2.08"}, "bader_charges_e": {"Si106": 2.96, "Cl107": -0.81}, "homo_lumo_gap_eV": {"r²SCAN+rVV10": 7.08, "HSE06-D3(BJ)": 7.34}}, {"state": "the path's start", "is": "a minimum", "energy_eV": -0.85, "lengths_Å": {"Cl107–Hf101": 2.66, "Si106–F58": 3.17, "Si106–Cl107": 2.19, "F58–Hf101": 1.9}, "bonded_neighbours_Å": {"F58": "Hf101 1.90", "Hf101": "F29 1.89, F58 1.90, F43 2.08, F81 2.15, F64 2.15, F40 2.15, Cl107 2.66", "Si106": "C108 1.84, C116 1.85, C112 1.85, Cl107 2.19", "Cl107": "Si106 2.19, Hf101 2.66"}, "bader_charges_e": {"F58": -0.7, "Hf101": 2.86, "Si106": 2.92, "Cl107": -0.73, "sum over the atoms from the gas": 0.14}, "gap_eV": {"r²SCAN+rVV10": 5.1, "HSE06-D3(BJ)": 6.19}, "dipole_e_Å": 1.02, "other_bonds_since_the_reactants": "F31–Hf95 parted"}, {"state": "the saddle", "is": "a saddle", "energy_eV": -0.23, "lengths_Å": {"Cl107–Hf101": 2.49, "Si106–F58": 2.07, "Si106–Cl107": 2.56, "F58–Hf101": 2.01}, "angles_deg": {"Si106–Cl107–Hf101": 91, "F58–Hf101–Cl107": 71, "Cl107–Si106–F58": 69, "Hf101–F58–Si106": 123}, "imaginary_wavenumber_per_cm": 145, "bonded_neighbours_Å": {"F58": "Hf101 2.01, Si106 2.07", "Hf101": "F29 1.88, F58 2.01, F43 2.08, F81 2.13, F64 2.14, F40 2.16, Cl107 2.49", "Si106": "C108 1.85, C116 1.85, C112 1.86, F58 2.07, Cl107 2.56", "Cl107": "Hf101 2.49, Si106 2.56"}, "bader_charges_e": {"F58": -0.78, "Hf101": 2.85, "Si106": 2.9, "Cl107": -0.65}, "gap_eV": {"r²SCAN+rVV10": 4.51, "HSE06-D3(BJ)": 5.6}, "dipole_e_Å": 0.92, "other_bonds_since_the_reactants": "F31–Hf95 parted"}, {"state": "the path's end", "is": "a minimum", "energy_eV": -1.2, "lengths_Å": {"Cl107–Hf101": 2.39, "Si106–F58": 1.71, "Si106–Cl107": 3.87, "F58–Hf101": 2.16}, "bonded_neighbours_Å": {"F58": "Si106 1.71, Hf101 2.16", "Hf101": "F29 1.88, F43 2.08, F64 2.10, F81 2.11, F58 2.16, F40 2.20, Cl107 2.39", "Si106": "F58 1.71, C112 1.84, C108 1.84, C116 1.85", "Cl107": "Hf101 2.39"}, "bader_charges_e": {"F58": -0.86, "Hf101": 2.85, "Si106": 3.03, "Cl107": -0.64}, "gap_eV": {"r²SCAN+rVV10": 5.01, "HSE06-D3(BJ)": 6.15}, "dipole_e_Å": 1.15}, {"state": "the surface after the step", "is": "a minimum", "lengths_Å": {"Cl107–Hf101": 2.32}, "bonded_neighbours_Å": {"Hf101": "F29 1.88, F81 2.06, F43 2.07, F40 2.08, F64 2.13, Cl107 2.32", "Cl107": "Hf101 2.32"}, "bader_charges_e": {"Hf101": 2.8, "Cl107": -0.6}, "gap_eV": {"r²SCAN+rVV10": 5.26, "HSE06-D3(BJ)": 6.4}, "band_edges_from_the_vacuum_eV": {"r²SCAN+rVV10": {"highest_filled": -9.15, "lowest_empty": -3.89}, "HSE06-D3(BJ)": {"highest_filled": -9.83, "lowest_empty": -3.43}}, "dipole_e_Å": 0.33}, {"state": "the leaving gas", "is": "a molecule of SiC₃H₉F", "lengths_Å": {"Si106–F58": 1.61}, "bonded_neighbours_Å": {"F58": "Si106 1.61", "Si106": "F58 1.61, C108 1.86, C116 1.86, C112 1.86"}, "bader_charges_e": {"F58": -0.88, "Si106": 3.06}, "homo_lumo_gap_eV": {"r²SCAN+rVV10": 7.3, "HSE06-D3(BJ)": 7.62}}]}, "structures": {"about": "Positions in Å of the reacting groups and the atoms that hold them, with the vacuum along +z. The minima and saddles are r²SCAN+rVV10's. The slab is periodic in its plane, so two bonded atoms may be printed a cell apart.", "the path's start": "F29 11.45 6.32 16.41; F40 10.28 8.65 15.69; F43 10.86 7.34 13.73; F58 8.47 7.08 16.55; F64 8.38 6.80 13.86; F81 10.48 4.92 14.12; Hf101 9.88 6.56 15.38; Si106 8.40 4.55 18.46; Cl107 9.11 4.23 16.42; C108 6.63 5.04 18.30; H109 6.21 5.23 19.29; H110 6.53 5.95 17.71; H111 6.04 4.25 17.83; C112 8.70 2.90 19.24; H113 8.44 2.95 20.30; H114 8.09 2.12 18.78; H115 9.75 2.61 19.16; C116 9.51 5.84 19.19; H117 9.28 6.84 18.84; H118 9.38 5.82 20.28; H119 10.56 5.62 18.99", "the saddle": "F29 11.45 6.26 16.35; F40 10.21 8.61 15.63; F43 10.85 7.27 13.70; F58 8.63 7.11 16.82; F64 8.34 6.88 13.91; F81 10.53 4.88 14.14; Hf101 9.87 6.50 15.36; Si106 7.90 5.85 18.30; Cl107 8.64 4.52 16.24; C108 6.61 7.16 18.50; H109 6.08 6.97 19.44; H110 7.01 8.17 18.49; H111 5.86 7.09 17.70; C112 7.06 4.26 18.79; H113 6.70 4.42 19.82; H114 6.20 4.05 18.17; H115 7.72 3.39 18.77; C116 9.50 6.04 19.21; H117 9.90 7.05 19.14; H118 9.32 5.82 20.27; H119 10.26 5.35 18.85", "the path's end": "F29 11.22 6.24 16.54; F40 10.20 8.58 15.59; F43 10.96 7.20 13.77; F58 8.51 7.31 16.81; F64 8.48 7.10 13.82; F81 10.64 4.87 14.17; Hf101 9.80 6.43 15.31; Si106 8.25 7.45 18.49; Cl107 8.39 4.59 15.88; C108 8.60 9.23 18.80; H109 8.49 9.46 19.87; H110 9.62 9.49 18.52; H111 7.91 9.87 18.25; C112 6.50 6.93 18.72; H113 6.24 6.94 19.78; H114 5.81 7.58 18.19; H115 6.35 5.91 18.35; C116 9.48 6.30 19.24; H117 10.51 6.61 19.02; H118 9.36 6.29 20.32; H119 9.35 5.28 18.88"}, "run_times": ["search for a molecule's low forms with the learned potential OrbMol-v2, 2 runs (14 atoms): 22 to 32 s each on 8 vCPUs (AMD EPYC).", "search for the step's paths with the learned potential PET-MAD and D3(BJ) (119 atoms): 5,241 s on 16 vCPUs (Intel Xeon).", "r²SCAN+rVV10 relaxation, with the learned potential PET-MAD choosing the steps, 12 runs (105 to 119 atoms): 44 to 319 s each on 16 vCPUs (AMD EPYC, Intel Xeon).", "r²SCAN+rVV10 single point, with a search for lower electronic states, 15 runs (105 to 119 atoms): 84 to 408 s each on 16 vCPUs (AMD EPYC, Intel Xeon).", "r²SCAN+rVV10 relaxation of a molecule in the DFT code, with the learned potential PET-MAD choosing the steps, 3 runs (14 atoms): 24 to 61 s each on 8 vCPUs (AMD EPYC, Intel Xeon).", "r²SCAN+rVV10 single point of a molecule in the DFT code, with a search for lower electronic states, 5 runs (14 atoms): 28 to 103 s each on 8 vCPUs (AMD EPYC, Intel Xeon).", "r²SCAN+rVV10 search for saddles and their ends in the DFT code, with the learned potential PET-MAD choosing the steps (119 atoms): 1,144 s on 16 vCPUs (AMD EPYC).", "rev-vdW-DF2 single point of a molecule in the DFT code, with a search for lower electronic states, 4 runs (14 atoms): 30 to 47 s each on 8 vCPUs (AMD EPYC, Intel Xeon).", "RPBE single point of a molecule in the DFT code, with a search for lower electronic states, 4 runs (14 atoms): 9 to 55 s each on 8 vCPUs (AMD EPYC, Intel Xeon).", "HSE06-D3(BJ) single point of a molecule in the DFT code, with a search for lower electronic states, 4 runs (14 atoms): 38 to 115 s each on 8 vCPUs (AMD EPYC, Intel Xeon).", "ωB97M-V single point of a molecule in the DFT code, with a search for lower electronic states, 2 runs (14 atoms): 150 to 158 s each on 8 vCPUs (AMD EPYC, Intel Xeon).", "rev-vdW-DF2 single point, with a search for lower electronic states, 3 runs (105 atoms): 50 to 75 s each on 16 vCPUs (AMD EPYC).", "RPBE single point, with a search for lower electronic states, 3 runs (105 atoms): 32 to 46 s each on 16 vCPUs (AMD EPYC).", "HSE06-D3(BJ) single point, with a search for lower electronic states, 3 runs (105 atoms): 19 to 21 s each on one H200.", "ωB97M-V single point, with a search for lower electronic states, 3 runs (105 atoms): 39 to 47 s each on one H200.", "rev-vdW-DF2 single points on 4 structures in the DFT code, with a search for lower electronic states (119 atoms): 518 s on 16 vCPUs (Intel Xeon).", "RPBE single points on 4 structures in the DFT code, with a search for lower electronic states (119 atoms): 546 s on 16 vCPUs (Intel Xeon).", "HSE06-D3(BJ) single points on 4 structures in the DFT code, with a search for lower electronic states (119 atoms): 107 s on one H100.", "ωB97M-V single points on 4 structures in the DFT code, with a search for lower electronic states (119 atoms): 198 s on one H100.", "r²SCAN+rVV10 force constants by finite differences in the DFT code, 5 runs (105 to 119 atoms): 620 to 1,162 s each on 16 vCPUs (AMD EPYC, Intel Xeon).", "r²SCAN+rVV10 force constants by finite differences in the DFT code, 2 runs (14 atoms): 211 to 222 s each on 8 vCPUs (AMD EPYC, AMD EPYC 9755).", "search for bound states with the learned potential PET-MAD and D3(BJ) (119 atoms): 377 s on 16 vCPUs (Intel Xeon).", "search for low forms with the learned potential PET-MAD and D3(BJ) (105 atoms): 1,196 s on 16 vCPUs (AMD EPYC).", "r²SCAN+rVV10 relaxation of a molecule in the DFT code, with the learned potential OrbMol-v2 choosing the steps, 2 runs (14 atoms): 19 to 33 s each on 16 vCPUs (AMD EPYC).", "a run of the DFT code that needed more memory, 2 runs (14 atoms): 55 to 87 s each on 8 vCPUs (AMD EPYC).", "ωB97M-V single point of a molecule in the DFT code, with a search for lower electronic states, 2 runs (14 atoms): 18 to 19 s each on one H200."]}